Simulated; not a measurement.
{"formula": "Hg3(SO4)2(OH)2·H2O", "space_group": "C2/c", "property": "relaxed structure and formation energy", "method": {"name": "r²SCAN+rVV10", "program": "dft", "known_error": "On layered crystals in our tests, it missed measured formation enthalpies by 0.08 eV per atom and volumes by 1.9% on average. Its competing phases and elements may have used any of our builds. Put on one zero, their energies agreed within 0.13 meV per atom in nine of ten, but about one magnetic run in fifty ended in another state."}, "notes": ["A learned potential took the relaxation's first steps, and DFT finished it. No distortion of lower symmetry was looked for, except any that an order of spins or orbitals brings, so the crystal may be unstable against one.", "The values with spin–orbit coupling rest on a further run, with no atom moved. All the others leave it out.", "The hull is built from a list of measured and predicted phases of these elements, in the same method. Most of those were relaxed by a learned potential and then loosely by DFT, which in a few left the potential's cell as it was.", "The formation energy leaves out zero-point energy, which matters with so much hydrogen.", "A label such as Hg1 counts that element's sites, in the structure's order.", "Our list of phases has no other structure of this formula, so none was compared.", "The gap in r²SCAN+rVV10 is typically 20 to 30% too narrow, by our tests."], "structure": {"cell": {"a": 7.032, "b": 8.95, "c": 14.352, "beta": 98.94}, "sites": [["Hg", "4c", 0.25, 0.25, 0], ["Hg", "8f", 0.2525, 0.0654, 0.3509], ["H", "8f", 0.0929, 0.263, 0.7885], ["H", "8f", 0.0928, 0.3088, 0.1507], ["S", "8f", 0.221, 0.0893, 0.6045], ["O", "4e", 0, 0.6708, 0.25], ["O", "8f", 0.0863, 0.1617, 0.5297], ["O", "8f", 0.1217, 0.0033, 0.6696], ["O", "8f", 0.1382, 0.4972, 0.9363], ["O", "8f", 0.1577, 0.2887, 0.3384], ["O", "8f", 0.2226, 0.3341, 0.1383]], "relaxed_in": "r²SCAN+rVV10", "before_relaxation": {"source": "a measured one from the Crystallography Open Database", "space_group": "C2/c", "cell": {"a": 7.152, "b": 8.919, "c": 14.488, "beta": 98.94}, "sites": [["Hg", "4c", 0.25, 0.25, 0], ["Hg", "8f", 0.2481, 0.0651, 0.3516], ["H", "8f", 0.089, 0.267, 0.7882], ["H", "8f", 0.0934, 0.3119, 0.1487], ["S", "8f", 0.2164, 0.0919, 0.6046], ["O", "4e", 0, 0.6672, 0.25], ["O", "8f", 0.0825, 0.1676, 0.5343], ["O", "8f", 0.1224, 0.0051, 0.6694], ["O", "8f", 0.1515, 0.4998, 0.9388], ["O", "8f", 0.16, 0.2883, 0.3393], ["O", "8f", 0.2201, 0.3363, 0.1354]]}}, "values": {"formation_energy_eV_per_atom": -1.1, "energy_above_hull_meV_per_atom": 0, "cohesive_energy_eV_per_atom": 3.55, "band_gap_eV": 2.33, "gap_is_direct": false, "least_direct_gap_eV": 2.43, "density_g_per_cm3": 6.3, "volume_Å3_per_atom": 11.15, "magnetic_order": "none", "formation_energy_with_spin_orbit_eV_per_atom": -1.094, "band_gap_with_spin_orbit_eV": 2.29, "least_direct_gap_with_spin_orbit_eV": 2.35, "dimensions_of_bonding": 2, "is_polar": false, "nearest_neighbours_Å": {"H–O": 0.98, "S–O": 1.47, "Hg–O": 2.08}, "neighbours": {"Hg1": "6 O (2 at 2.16 and 4 at 2.47 Å, the nearest two 180° apart)", "Hg2": "6 O (2 at 2.08 to 2.11 and 4 at 2.61 to 2.85 Å, the nearest two 166° apart) [3 more O at 3.09 to 3.10 Å]", "H1 and H2": "1 O at 0.98 Å, facing 1 O at 1.77 to 1.80 Å (O–H···O 171 to 172°)", "S": "4 O (2 at 1.47, 1 at 1.48 and 1 at 1.54 Å)", "O1": "2 H at 0.98 Å (106° apart) and 2 Hg at 2.61 Å (Hg–O–Hg 138°)", "O2": "1 S at 1.47 Å and 1 Hg at 2.47 Å (S–O–Hg 140°)", "O3": "1 S at 1.47 Å and 2 Hg at 2.67 and 2.69 Å", "O4": "1 S at 1.48 Å and 2 Hg at 2.47 and 2.85 Å", "O5": "1 S at 1.54 Å and 1 Hg at 2.11 Å (S–O–Hg 119°)", "O6": "1 H at 0.98 Å and 2 Hg at 2.08 and 2.16 Å (Hg–O–Hg 113°)"}, "shortest_distances_of_other_pairs_Å": {"Hg–S": 3.16, "Hg–Hg": 3.54}, "lowest_mixture_of_other_formulas": [{"formula": "HgSO4·H2O", "space_group": "Pna2_1", "share_of_atoms": 0.675, "formation_energy_eV_per_atom": -1.155, "structure_is_from": "the Materials Project"}, {"formula": "Hg3O2(SO4)", "space_group": "P3_1", "share_of_atoms": 0.25, "formation_energy_eV_per_atom": -0.935, "structure_is_from": "the Materials Project"}, {"formula": "H2O", "space_group": "R-3", "share_of_atoms": 0.075, "formation_energy_eV_per_atom": -1.067, "structure_is_from": "the Materials Project"}], "energy_above_that_mixture_meV_per_atom": -7}, "measured": ["Measured at an unlisted temperature: a = 7.152 Å, b = 8.919 Å, c = 14.488 Å and β = 98.94° (Aurivillius and Stålhandske, Zeitschrift für Kristallographie 144, 1, 1976; COD 8103644). The relaxed volume is 2.3% smaller. In the measured cell, the relaxed fractional coordinates put every atom within 0.10 Å of its measured place.", "Measured on Hg(OH)2(HgSO4)2(H2O) (monoclinic): density 6.18 g/cm³.", "Measured on Hg(OH)2(HgSO4)2(H2O) (monoclinic): density 6.17 g/cm³ (from X-ray cell).", "Measured: volume 11.41 Å³/atom (diffraction)."], "notes_on_the_results": {"notes": ["Through its 6 O, Hg1 shares corners with 4 Hg (Hg–O–Hg 102 to 113°) and 4 S. Through its 6 O, Hg2 shares an edge with 1 Hg, and corners with 3 Hg (Hg–O–Hg 102 to 138°) and 4 S. Through its 4 O, S shares corners with 6 Hg.", "The strongest bonds, judged by their lengths, form layers and separate H₂O groups, and the shortest contact between those is H–O at 1.77 Å. Between atoms other than H it is Hg–O at 2.61 Å.", "The formation energy is relative to solid Hg, H₂ molecules, orthorhombic S₈ and O₂ molecules.", "The relaxed crystal is itself among the listed phases, one from the Materials Project, and the Materials Project or the COD lists a sample in its space group.", "No moments survive from a start with parallel spins.", "The band gap is indirect, from a point near k = (0, 0.48, 0) to Γ. The least direct gap lies at Γ. Here k is in the reciprocal axes of the conventional cell."]}, "run_times": {"relaxation_and_ground_state": ["The learned potential PET-MAD, first guess at the structure, which DFT may not use (40 atoms): 19 s on 4 vCPUs (AMD EPYC).", "r²SCAN+rVV10 single point (40 atoms, 24 k-points, spin-polarised): 13 s on 16 vCPUs (AMD EPYC).", "r²SCAN+rVV10 single point (40 atoms, 18 k-points): 16 s on 4 vCPUs (AMD EPYC).", "r²SCAN+rVV10 relaxation, 2 runs (40 atoms): 21 s (96 k-points, 2 steps) and 25 s (24 k-points, 10 steps) on 16 vCPUs (AMD EPYC).", "r²SCAN+rVV10 single point with band energies, 2 runs (40 atoms, 24 k-points): 9 s (bands at 14 k-points) and 23 s (bands at 79 k-points) on 16 vCPUs (AMD EPYC).", "r²SCAN+rVV10+SOC single point with band energies (40 atoms, 18 k-points, bands at 12 k-points): 32 s on 16 vCPUs (AMD EPYC).", "Together these used 35 vCPU-minutes."]}}